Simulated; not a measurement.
{"series": "Cl_ad in monolayer WS₂", "what_changes": "the biaxial strain", "about": "These values are gathered from the members' own records, and the series may have further members that aren't given here. A pair of members is compared in the methods that have both. The methods disagree on it if two put it in opposite orders, each by more than any stated margin, and it's otherwise too close to tell if one is within that margin. Signs are counted likewise. A percentage is null where the mean size is within the margin. Agreement between methods doesn't show that they're right.", "quantities": [{"quantity": "the neutral defect's formation energy, with every element from its own phase, in eV", "methods_and_checks": ["Plane-wave DFT, of single defects or pairs in free-standing monolayers, in cells of 72 to 252 sites at Γ, with no spin–orbit coupling. Each charge's lowest shape and spin was searched for, and charged cells are corrected to a lone defect. HSE06, r²SCAN+rVV10 and rev-vdW-DF2 are relaxed on their own lattices. The screened hybrid, whose exact exchange follows the sheet's screening, is a single point on HSE06's structure. X_Y is X on a site of Y, v a vacancy, ad an adatom and i an interstitial. The levels missed their lab check, by about 15% of the gap against 12 that were measured on substrates, and ordered those no better than chance. HSE06's type of doping was right in 24 of 26 cases. No formation energy was checked against a measurement."], "members": [{"member": "-2%", "HSE06": 0.81, "r²SCAN+rVV10": 0.5, "rev-vdW-DF2": 0.48}, {"member": "0%", "HSE06": 0.8, "r²SCAN+rVV10": 0.49, "rev-vdW-DF2": 0.47}, {"member": "+2%", "HSE06": 0.79, "r²SCAN+rVV10": 0.48, "rev-vdW-DF2": 0.46}, {"member": "+4%", "HSE06": 0.77, "r²SCAN+rVV10": 0.47, "rev-vdW-DF2": 0.44}], "agreement": {"margin": 0.1, "all methods": {"on_each_member's_sign": {"agree": 4, "disagree": 0}, "on_each_pair's_order": {"agree": 0, "disagree": 0, "too_close_to_tell": 6}}, "r²SCAN+rVV10 against HSE06": {"on_each_member's_sign": {"agree": 4, "disagree": 0}, "on_each_pair's_order": {"agree": 0, "disagree": 0, "too_close_to_tell": 6}, "mean_difference": -0.308, "mean_absolute_difference_as_percent_of_the_mean_size": 38.8, "mean_absolute_difference_in_changes_between_members_as_percent_of_their_mean_size": null}, "rev-vdW-DF2 against HSE06": {"on_each_member's_sign": {"agree": 4, "disagree": 0}, "on_each_pair's_order": {"agree": 0, "disagree": 0, "too_close_to_tell": 6}, "mean_difference": -0.33, "mean_absolute_difference_as_percent_of_the_mean_size": 41.6, "mean_absolute_difference_in_changes_between_members_as_percent_of_their_mean_size": null}}}, {"quantity": "the (+1/0) level, in eV above the middle of each method's own gap", "methods_and_checks": ["Plane-wave DFT, of single defects or pairs in free-standing monolayers, in cells of 72 to 252 sites at Γ, with no spin–orbit coupling. Each charge's lowest shape and spin was searched for, and charged cells are corrected to a lone defect. HSE06, r²SCAN+rVV10 and rev-vdW-DF2 are relaxed on their own lattices. The screened hybrid, whose exact exchange follows the sheet's screening, is a single point on HSE06's structure. X_Y is X on a site of Y, v a vacancy, ad an adatom and i an interstitial. The levels missed their lab check, by about 15% of the gap against 12 that were measured on substrates, and ordered those no better than chance. HSE06's type of doping was right in 24 of 26 cases. No formation energy was checked against a measurement."], "members": [{"member": "-2%", "note": "HSE06's gap is 2.55 eV.", "HSE06": -1.18, "screened hybrid": -1.19, "r²SCAN+rVV10": -1.14, "rev-vdW-DF2": -1.12}, {"member": "0%", "note": "HSE06's gap is 2.36 eV.", "HSE06": -0.96, "screened hybrid": -0.98, "r²SCAN+rVV10": -0.95, "rev-vdW-DF2": -0.99}, {"member": "+2%", "note": "HSE06's gap is 1.87 eV.", "HSE06": -0.75, "screened hybrid": -0.78, "r²SCAN+rVV10": -0.78, "rev-vdW-DF2": -0.8}, {"member": "+4%", "note": "HSE06's gap is 1.38 eV.", "HSE06": -0.58, "screened hybrid": -0.62, "r²SCAN+rVV10": -0.62, "rev-vdW-DF2": -0.65}], "agreement": {"margin": 0.1, "all methods": {"on_each_member's_sign": {"agree": 4, "disagree": 0}, "on_each_pair's_order": {"agree": 6, "disagree": 0}}, "screened hybrid against HSE06": {"on_each_member's_sign": {"agree": 4, "disagree": 0}, "on_each_pair's_order": {"agree": 6, "disagree": 0}, "mean_difference": -0.025, "mean_absolute_difference_as_percent_of_the_mean_size": 2.9, "mean_absolute_difference_in_changes_between_members_as_percent_of_their_mean_size": 5.0}, "r²SCAN+rVV10 against HSE06": {"on_each_member's_sign": {"agree": 4, "disagree": 0}, "on_each_pair's_order": {"agree": 6, "disagree": 0}, "mean_difference": -0.005, "mean_absolute_difference_as_percent_of_the_mean_size": 3.5, "mean_absolute_difference_in_changes_between_members_as_percent_of_their_mean_size": 13.9}, "rev-vdW-DF2 against HSE06": {"on_each_member's_sign": {"agree": 4, "disagree": 0}, "on_each_pair's_order": {"agree": 6, "disagree": 0}, "mean_difference": -0.0225, "mean_absolute_difference_as_percent_of_the_mean_size": 6.1, "mean_absolute_difference_in_changes_between_members_as_percent_of_their_mean_size": 20.4}}}, {"quantity": "the (0/-1) level, in eV above the middle of each method's own gap", "methods_and_checks": ["Plane-wave DFT, of single defects or pairs in free-standing monolayers, in cells of 72 to 252 sites at Γ, with no spin–orbit coupling. Each charge's lowest shape and spin was searched for, and charged cells are corrected to a lone defect. HSE06, r²SCAN+rVV10 and rev-vdW-DF2 are relaxed on their own lattices. The screened hybrid, whose exact exchange follows the sheet's screening, is a single point on HSE06's structure. X_Y is X on a site of Y, v a vacancy, ad an adatom and i an interstitial. The levels missed their lab check, by about 15% of the gap against 12 that were measured on substrates, and ordered those no better than chance. HSE06's type of doping was right in 24 of 26 cases. No formation energy was checked against a measurement."], "members": [{"member": "-2%", "note": "HSE06's gap is 2.55 eV.", "HSE06": 0.0, "screened hybrid": -0.01, "r²SCAN+rVV10": -0.02, "rev-vdW-DF2": -0.07}, {"member": "0%", "note": "HSE06's gap is 2.36 eV.", "HSE06": 0.17, "screened hybrid": 0.15, "r²SCAN+rVV10": 0.12, "rev-vdW-DF2": 0.02}, {"member": "+2%", "note": "HSE06's gap is 1.87 eV.", "HSE06": 0.31, "screened hybrid": 0.28, "r²SCAN+rVV10": 0.22, "rev-vdW-DF2": 0.15}, {"member": "+4%", "note": "HSE06's gap is 1.38 eV.", "HSE06": 0.4, "screened hybrid": 0.36, "r²SCAN+rVV10": 0.31, "rev-vdW-DF2": 0.23}], "agreement": {"margin": 0.1, "all methods": {"on_each_member's_sign": {"agree": 2, "disagree": 0, "too_close_to_tell": 2}, "on_each_pair's_order": {"agree": 3, "disagree": 0, "too_close_to_tell": 3}}, "screened hybrid against HSE06": {"on_each_member's_sign": {"agree": 3, "disagree": 0, "too_close_to_tell": 1}, "on_each_pair's_order": {"agree": 5, "disagree": 0, "too_close_to_tell": 1}, "mean_difference": -0.025, "mean_absolute_difference_as_percent_of_the_mean_size": 11.4, "mean_absolute_difference_in_changes_between_members_as_percent_of_their_mean_size": 7.5}, "r²SCAN+rVV10 against HSE06": {"on_each_member's_sign": {"agree": 3, "disagree": 0, "too_close_to_tell": 1}, "on_each_pair's_order": {"agree": 4, "disagree": 0, "too_close_to_tell": 2}, "mean_difference": -0.0625, "mean_absolute_difference_as_percent_of_the_mean_size": 28.4, "mean_absolute_difference_in_changes_between_members_as_percent_of_their_mean_size": 18.7}, "rev-vdW-DF2 against HSE06": {"on_each_member's_sign": {"agree": 2, "disagree": 0, "too_close_to_tell": 2}, "on_each_pair's_order": {"agree": 4, "disagree": 0, "too_close_to_tell": 2}, "mean_difference": -0.138, "mean_absolute_difference_as_percent_of_the_mean_size": 62.5, "mean_absolute_difference_in_changes_between_members_as_percent_of_their_mean_size": 23.1}}}]}